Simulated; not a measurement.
{"formula": "Tl4Dy3ScS8", "space_group": "R-3m", "property": "refractive index and optical absorption", "method": {"name": "r²SCAN+rVV10 by independent particles, moved to HSE06's gap, without excitons, local fields, phonons or spin–orbit coupling", "program": "our DFT code", "known_error": "We have no test with 4f electrons held in the core, and in our tests on 54 other crystals with direct gaps over 1.2 eV, it missed the refractive index measured below the gap by 3% on average."}, "notes": ["If p, d or f levels of Tl form a band edge, spin–orbit coupling mixes them, which can brighten a weak or forbidden transition, though not one that parity forbids. The 4f electrons of Dy are held in the core, so every transition from or to them is missing, and the real crystal can absorb light below these onsets.", "Spin–orbit coupling, which is left out, narrows the band gap by an estimated 0.14 eV, and may move the onsets by as much.", "The onsets share the error of HSE06's gap. In our tests on six semiconductors with 4f electrons in the core, HSE06's gap was narrower than the measured one, mostly an edge of absorption, by 0.35 eV on average and by up to 0.6.", "Coordinates of k are in the reciprocal axes of the conventional cell.", "The remaining notes are on the crystal's structure and ground state.", "Dy is calculated as trivalent, with its 4f electrons held in the core, so their moment and levels are left out. Its PAW file is pslibrary's, regenerated with an added f projector that was set by agreement with VASP.", "The gap in r²SCAN+rVV10 is typically 20 to 30% too narrow, by our tests.", "With spin–orbit coupling a gap in r²SCAN+rVV10 is usually too narrow, so it needn't be nearer the real one than the gap without.", "The ground state's values with spin–orbit coupling are our DFT code's without it, plus the changes that VASP finds in r²SCAN, since our DFT code can't add it with our PAW files that hold 4f electrons in the core."], "caution": "Some of these results are doubtful; see the notes after them.", "structure": {"cell": {"a": 7.864, "c": 22.359}, "sites": [["Tl", "3a", 0, 0, 0], ["Tl", "9e", 0.5, 0, 0], ["Dy", "9d", 0.5, 0, 0.5], ["Sc", "3b", 0, 0, 0.5], ["S", "6c", 0, 0, 0.2338], ["S", "18h", 0.1611, 0.8389, 0.5654]], "relaxed_in": "r²SCAN+rVV10", "starting_structure": "a calculated one from the Alexandria database"}, "values": {"refractive_index_at_long_wavelengths": 2.63, "electronic_permittivity": 6.92, "refractive_index_at_589_nm": 2.83, "refractive_index_at_589_nm_by_polarisation": {"across c": 2.79, "along c": 2.91}, "birefringence_at_long_wavelengths": 0.094, "birefringence_at_589_nm": 0.121, "abbe_number": null, "onset_of_direct_absorption_at_1_per_μm_eV": 3.0, "onset_above_band_gap_eV": 1.26, "onset_of_direct_absorption_at_10_per_μm_eV": 3.51, "direct_absorption_at_589_nm_per_μm": 0.0052, "efficiency_of_an_ideal_solar_cell_0.5_μm_thick_by_direct_absorption_percent": 3.1}, "ground_state": {"method": "r²SCAN+rVV10", "program": "our DFT code", "energy_above_hull_meV_per_atom": 9, "magnetic_order_without_4f_moments": "none"}, "notes_on_the_results": {"notes": ["Every transition is moved up by 0.48 eV, which makes the least direct gap 1.99 eV, as in HSE06. The band gap in HSE06 is 1.74 eV, and without phonons nothing is absorbed between the two. The calculated cell is nearly 4 copies of a smaller one, whose bands it folds together, so the least direct gap here may be an indirect gap of that smaller cell.", "The transition across r²SCAN+rVV10's least direct gap, at the zone-boundary point k = (0, 0, 1.5) in this cell's folded zone, is forbidden or nearly so: its Kane energy 2|p|²/m is under 0.01 eV. The first transition at that point whose mean Kane energy is 1 eV or more lies 1.02 eV higher.", "Direct absorption that is under 1 per μm, but can still matter in a thick piece, begins at the least direct gap of 1.99 eV.", "The polarisations' onsets lie close together: their spread, from where one reaches 1 per μm to where all do, is 0.01 eV.", "Up to 9 eV, the mean ε₂, smoothed by 0.1 eV, has a peak of 14 at 5.1 eV.", "Light of 589 nm lies above the direct gap, so the index there is the real part of a complex one, which we haven't tested and which can change fast with the wavelength. The mean index rises by 0.1772 from 656 to 486 nm, for an Abbe number of 10.3, which doesn't count, since the crystal absorbs at or near those wavelengths.", "Sunlight (AM1.5G) offers 21.4 mA/cm² above the band gap of 1.74 eV, of which a film 500 nm thick on a mirror, with no reflection at its front, absorbs 2.4 by direct transitions. With only the radiative loss of a perfect absorber with that gap, a film's efficiency would be 3.1%.", "The remaining notes are on the crystal's structure and ground state.", "The ground state's band edges weren't searched for again with spin–orbit coupling, so its gap with that may be too wide."]}, "run_times": {"this_property": ["Our DFT code, HSE06 single point with band energies (16 atoms, 50 k-points, bands at 2 k-points): 2.7 min on 16 vCPUs (Intel Xeon).", "Our DFT code, r²SCAN+rVV10 single point with independent-particle optics (16 atoms, 50 k-points, 165 bands, k·p interpolation between the k-points): 2.4 min on 4 vCPUs (Intel Xeon).", "Our DFT code, r²SCAN+rVV10 single point with independent-particle optics (16 atoms, 50 k-points, 1 k-point for the optics, 48 empty bands): 55 s on 4 vCPUs (Intel Xeon).", "Together these used 56 vCPU-minutes."]}}